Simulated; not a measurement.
{"formula": "NiC4N6", "space_group": "P4_2/mnm", "property": "relaxed structure and formation energy", "method": {"name": "r²SCAN", "program": "dft", "known_error": "On compounds other than oxides and halides in our tests, it missed measured formation enthalpies by 0.06 eV per atom and volumes by 1.6% on average. Its competing phases and elements may have used any of our builds. Put on one zero, their energies agreed within 0.13 meV per atom in nine of ten, but about one magnetic run in fifty ended in another state."}, "notes": ["A learned potential took the relaxation's first steps, and DFT finished it. No distortion of lower symmetry was looked for, except any that an order of spins or orbitals brings, so the crystal may be unstable against one.", "The hull is built from a list of measured and predicted phases of these elements, in the same method. Most of those were relaxed by a learned potential and then loosely by DFT, which in a few left the potential's cell as it was.", "In our tests the cohesive energies of 22 transition metals missed by 0.4 eV per atom on average, and a compound carries its elements' errors in proportion.", "A label such as N1 counts that element's sites, in the structure's order.", "r²SCAN can choose the wrong magnetic order, or give one to a crystal that really has none."], "caution": "Some of these results are doubtful; see the notes after them.", "structure": {"cell": {"a": 6.659, "c": 7.284}, "sites": [["Ni", "2a", 0, 0, 0], ["C", "8j", 0.2986, 0.2986, 0.1547], ["N", "4f", 0.229, 0.229, 0], ["N", "8j", 0.3523, 0.3523, 0.2982]], "relaxed_in": "r²SCAN", "before_relaxation": {"source": "a calculated one from the Materials Cloud three-dimensional crystals database, as copied in the data set Massive Atomic Diversity", "space_group": "P4_2/mnm", "cell": {"a": 6.577, "c": 7.248}, "sites": [["Ni", "2a", 0, 0, 0], ["C", "8j", 0.2985, 0.2985, 0.1562], ["N", "4f", 0.229, 0.229, 0], ["N", "8j", 0.3537, 0.3537, 0.3012]]}}, "values": {"formation_energy_eV_per_atom": 0.314, "energy_above_hull_meV_per_atom": 323, "cohesive_energy_eV_per_atom": 5.49, "band_gap_eV": 2.37, "gap_is_direct": true, "least_direct_gap_eV": 2.37, "density_g_per_cm3": 1.96, "volume_Å3_per_atom": 14.68, "magnetic_order": "ferromagnetic", "kind_of_order_is_decided_in_this_method": true, "net_moment_μB_per_formula_unit": 2.0, "dimensions_of_bonding": 3, "is_polar": false, "nearest_neighbours_Å": {"C–N": 1.16, "Ni–N": 2.02}, "neighbours": {"Ni": "6 N (4 at 2.02 and 2 at 2.16 Å) [NiN₆ octahedron, angles 87 to 93°]", "C": "2 N at 1.16 and 1.30 Å (176° apart)", "N1": "2 C at 1.30 Å (120° apart) and 1 Ni at 2.16 Å", "N2": "1 C at 1.16 Å and 1 Ni at 2.02 Å (C–N–Ni 162°)"}, "lowest_mixture_of_other_formulas": [{"formula": "N2", "space_group": "Pa-3", "share_of_atoms": 0.545, "formation_energy_eV_per_atom": -0.016, "structure_is_from": "the Materials Project"}, {"formula": "C", "share_of_atoms": 0.364}, {"formula": "Ni", "share_of_atoms": 0.091}], "energy_above_that_mixture_meV_per_atom": 323}, "notes_on_the_results": {"notes": ["In a separate calculation of its elastic constants at 0 K, a strain lowered the structure's energy, so it came out mechanically unstable. These values are for it undistorted.", "The formation energy is relative to ferromagnetic fcc Ni, graphite and N₂ molecules.", "Another structure of this formula, one from the Materials Project in space group Pnnm, lies 1 meV per atom below the crystal, which counts as a tie, and its volume is about 5% smaller.", "The band gap is direct, at Γ. Both edges of the gap belong to the minority spin.", "Without a U, the gap in r²SCAN of a compound with moments on an open d shell can be several times too narrow."]}, "run_times": {"relaxation_and_ground_state": ["The learned potential PET-OMat, first guess at the structure, which DFT may not use (22 atoms): 9 s on 4 vCPUs (AMD EPYC).", "r²SCAN single point, 8 runs: from 7 s (22 atoms, 3×3×3 k-mesh, light settings) to 77 s (44 atoms, 4×4×4 k-mesh, spin-polarised) on 4 vCPUs, summing to 2.7 min.", "r²SCAN single point, 7 runs (spin-polarised): from 6 s (44 atoms, 16 k-points, light settings) to 35 s (88 atoms, 32 k-points) on 16 vCPUs (AMD EPYC), summing to 85 s.", "r²SCAN single point (44 atoms, 64 k-points, spin-polarised): 3 s on one H100 GPU.", "r²SCAN relaxation (22 atoms, 36 k-points, spin-polarised, 7 steps): 84 s on 4 vCPUs (AMD EPYC 7R43).", "r²SCAN single point with band energies (22 atoms, 128 k-points, bands at 42 k-points, spin-polarised): 4 s on one H100 GPU.", "r²SCAN single point with band energies (22 atoms, 128 k-points, bands at 16 k-points, spin-polarised): 18 s on 16 vCPUs (AMD EPYC).", "Together these used 44 vCPU-minutes and 7 s of an H100."]}}